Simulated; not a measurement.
{"formula": "Ba2Co3F10", "space_group": "C2/m", "property": "relaxed structure and formation energy", "method": {"name": "r²SCAN+U (U = 2.3 eV on Co)", "program": "dft", "known_error": "On oxides and halides with a U in our tests, it missed measured formation enthalpies by 0.03 eV per atom and volumes by 1% on average. Its competing phases and elements may have used one too. Put on one zero, their energies agreed within 0.13 meV per atom in nine of ten, but about one magnetic run in fifty ended in another state."}, "notes": ["A learned potential took the relaxation's first steps, and DFT finished it. No distortion of lower symmetry was looked for, except any that an order of spins or orbitals brings, so the crystal may be unstable against one.", "The hull is built from a list of measured and predicted phases of these elements, in the same method. Most of those were relaxed by a learned potential and then loosely by DFT, which in a few left the potential's cell as it was.", "The energies of the metals with a U, and of O₂, F₂ and Cl₂, each have a shift that is fitted to measured formation enthalpies.", "In our tests on fluorides of Cr and Co, the method favoured the metal's higher valence by about 0.2 eV per metal atom, which bears on the energy above the hull.", "A label such as Ba1 counts that element's sites, in the structure's order.", "The formation energy is relative to bcc Ba, Co's fitted energy and F₂'s fitted energy.", "Our list of phases has no other structure of this formula, so none was compared.", "Its gap is called direct or indirect in the zone of the magnetic cell, which is twice as large as the crystal's primitive cell and folds its bands.", "In our tests on five chlorides and bromides, the gap in r²SCAN with a U was up to 1.5 eV too narrow. We have tested no fluoride, whose gap may be several eV too narrow.", "r²SCAN+U can choose the wrong magnetic order, or give one to a crystal that really has none."], "caution": "Some of these results are doubtful; see the notes after them.", "values": {"formation_energy_eV_per_atom": -3.114, "energy_above_hull_meV_per_atom": 0, "band_gap_eV": 3.86, "gap_is_direct": true, "least_direct_gap_eV": 3.86, "density_g_per_cm3": 5.17, "volume_Å3_per_atom": 13.73, "magnetic_order": "antiferromagnetic", "kind_of_order_is_decided_in_this_method": true, "net_moment_μB_per_formula_unit": 0.0, "dimensions_of_bonding": 3, "is_polar": false, "nearest_neighbours_Å": {"Co–F": 1.97, "Ba–F": 2.62}, "neighbours": {"Ba1 and Ba2": "12 F at 2.62 to 3.11 Å [more F from 3.59 Å]", "Co1, Co2 and Co3": "6 F at 1.97 to 2.11 Å [CoF₆ octahedron, angles 81 to 105°]", "F1": "2 Co at 2.09 Å (180° apart) and 4 Ba (2 at 3.08 and 2 at 3.11 Å)", "F2": "2 Co at 2.08 Å (97° apart) and 2 Ba at 2.75 Å", "F3": "2 Co at 2.02 Å (94° apart) and 1 Ba at 2.77 Å", "F4": "1 Co at 1.97 Å and 4 Ba (1 at 2.77, 1 at 2.91 and 2 at 3.07 Å)", "F5": "2 Co at 2.02 and 2.11 Å (170° apart) and 3 Ba (1 at 2.89 and 2 at 3.06 Å)", "F6": "3 Co (1 at 2.02 and 2 at 2.05 Å)", "F7": "2 Co at 2.02 and 2.03 Å (125° apart) and 2 Ba at 2.78 and 2.83 Å", "F8": "1 Co at 1.99 Å and 3 Ba (1 at 2.62, 1 at 2.74 and 1 at 2.82 Å)"}, "shortest_distances_of_other_pairs_Å": {"Co–Co": 2.96, "Ba–Co": 3.58}, "lowest_mixture_of_other_formulas": [{"formula": "Ba6Co7F26", "space_group": "C2/m", "share_of_atoms": 0.867, "formation_energy_eV_per_atom": -3.223, "structure_is_by_analogy": true}, {"formula": "CoF2", "space_group": "P4_2/mnm", "share_of_atoms": 0.133, "formation_energy_eV_per_atom": -2.363, "structure_is_from": "the Materials Project"}], "energy_above_that_mixture_meV_per_atom": -5}, "structure": {"cell": {"a": 18.703, "b": 6.064, "c": 7.803, "beta": 111.41}, "sites": [["Ba", "4i", 0.1144, 0, 0.7189], ["Ba", "4i", 0.2197, 0, 0.3142], ["Co", "4g", 0, 0.2437, 0], ["Co", "4i", 0.3232, 0, 0.978], ["Co", "4i", 0.4248, 0, 0.5428], ["F", "4e", 0.25, 0.25, 0], ["F", "4h", 0, 0.2728, 0.5], ["F", "4i", 0.0148, 0, 0.1867], ["F", "4i", 0.2615, 0, 0.7117], ["F", "4i", 0.3637, 0, 0.2559], ["F", "4i", 0.483, 0, 0.818], ["F", "8j", 0.1127, 0.2353, 0.0302], ["F", "8j", 0.1496, 0.2581, 0.4728]], "relaxed_in": "r²SCAN+U (U = 2.3 eV on Co)", "before_relaxation": {"source": "a calculated one from the Alexandria database", "space_group": "C2/m", "cell": {"a": 18.937, "b": 6.113, "c": 8.015, "beta": 111.73}, "sites": [["Ba", "4i", 0.1144, 0, 0.7201], ["Ba", "4i", 0.2174, 0, 0.3155], ["Co", "4g", 0, 0.2453, 0], ["Co", "4i", 0.322, 0, 0.9816], ["Co", "4i", 0.4254, 0, 0.5419], ["F", "4e", 0.25, 0.25, 0], ["F", "4h", 0, 0.2728, 0.5], ["F", "4i", 0.0155, 0, 0.1834], ["F", "4i", 0.263, 0, 0.7186], ["F", "4i", 0.3659, 0, 0.2555], ["F", "4i", 0.4793, 0, 0.8166], ["F", "8j", 0.1121, 0.2385, 0.028], ["F", "8j", 0.1518, 0.261, 0.4794]]}}, "notes_on_the_results": {"notes": ["Through its 12 F, Ba1 shares faces with 4 Ba and 5 Co, edges with 1 Ba and 2 Co, and corners with 4 Ba and 2 Co. Through its 12 F, Ba2 shares faces with 6 Ba and 4 Co, and corners with 4 Ba and 5 Co. Through its 6 F, Co1 shares edges with 2 Ba and 2 Co, and corners with 2 Ba and 4 Co (Co–F–Co 125 to 128°). Through its 6 F, Co2 shares faces with 6 Ba, and corners with 1 Ba and 5 Co (Co–F–Co 125 to 180°). Through its 6 F, Co3 shares faces with 3 Ba, an edge with 1 Co, and corners with 4 Ba and 3 Co (Co–F–Co 128 to 170°).", "The relaxed crystal is itself among the listed phases, one from Alexandria.", "Occupations of the d shells' natural orbitals, out of 1 for each spin, with U = 2.3 eV on Co: Co1, majority 1.00 × 5 and minority 1.00 × 2, 0.09 × 2, 0.03; Co2, majority 1.00 × 4, 0.99 and minority 1.00 × 2, 0.10, 0.08, 0.03; Co3, majority 1.00 × 5 and minority 1.00 × 2, 0.09, 0.08, 0.03.", "The electrons with a U may settle in several states, and this is the lowest that a search found in this cell."]}, "run_times": {"relaxation_and_ground_state": ["The learned potential PET-OMat, first guess at the structure, which DFT may not use (30 atoms): 10 s on 4 vCPUs (AMD EPYC).", "r²SCAN+U single point, 57 runs (spin-polarised): from 12 s (30 atoms, 24 k-points, light settings) to 1.8 min (60 atoms, 48 k-points) on 16 vCPUs, summing to 31 min.", "r²SCAN+U single point (30 atoms, 24 k-points, light settings): 21 s on 4 vCPUs (AMD EPYC).", "r²SCAN+U search for the lowest filling of the orbitals (30 atoms, 9 k-points, spin-polarised, light settings): 13 min on 4 vCPUs (AMD EPYC).", "r²SCAN+U search for the lowest filling of the orbitals (60 atoms, 5 k-points, spin-polarised, light settings): 33 s on 16 vCPUs (AMD EPYC).", "r²SCAN+U relaxation (30 atoms, 24 k-points, spin-polarised, 5 steps): 30 s on 16 vCPUs (AMD EPYC).", "r²SCAN+U single point with band energies, 2 runs (60 atoms, 48 k-points, spin-polarised): 1.7 min (bands at 35 k-points) and 2.8 min (bands at 59 k-points) on 16 vCPUs (AMD EPYC).", "Together these used 11 vCPU-hours."]}}